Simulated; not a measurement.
{"film": "amorphous In–Ga–Zn oxide (In:Ga:Zn = 2:3:1)", "defect": "one F in place of an O", "series": "F atoms in place of O in amorphous In–Ga–Zn oxide (In:Ga:Zn = 2:3:1), from site to site", "method": "Plane-wave PAW DFT in our DFT code, at the one k-point (¼, ¼, ¼) and at the film's own fixed lattice. r²SCAN found the structures, with the middle of a smooth cutoff at 330 eV in the searches and then at 540 eV. HSE06, DD-PBE0 and HISS are single points at those structures, at 510 eV. DD-PBE0 has 1/ε∞ = 0.282 of exact exchange, by the film's calculated ε∞, and HISS is a double range-separated hybrid. An even number of electrons was relaxed without spin, and then tested for a lower magnetic state in r²SCAN, but not in the hybrids. \"HSE06, relaxed\" is no single point, but has each structure converged again in HSE06. At each charge DFT relaxed starting structures about the site. Where a first round of those gave a form of the wanted sort, with an even number of electrons, a learned potential proposed more. The lowest form of that sort was taken, which needn't be the lowest in the cell. Where hops were searched, it then settled, step by step, into any lower minimum that it reaches with its charge kept, either over less than 0.2 eV or, if that minimum is no hop away, by a way no higher than its lowest hop. The film wasn't annealed about it. At +1 it's the ion F⁻ at the chosen O's site, or within 2.5 Å of it. At −1, r²SCAN searched for a form that traps two further electrons on metals, of which one lies within 4.2 Å of that site or of the ion. Where there is none, or the level (+1/−1) lies over the conduction edge, it's a shallow donor as far as this search shows, and any such trap is at most metastable. Its starts had the ion at or beside its site, so that form and level are for an ion that has had no time to diffuse away. Parting into a neutral vacancy and a distant ion is often lower, and is estimated apart, where both were calculated. That adds the vacancy's formation energy to that of the added ion that is its cell's lowest in r²SCAN, with no interaction or barrier. Charge 0 wasn't searched, since all three traps of one electron that we tested gave it to the band in a larger cell. A formation energy has the Fermi level at the same method's conduction edge, counts F from ½F₂ and O from ½O₂ at rest, and has Kumagai and Oba's correction for a charge's images. A level (q/q′) is the Fermi level at which those charges' lowest forms tie. Unless they say otherwise, levels are counted from the same method's conduction edge in the perfect cell, with its atoms at rest, so a positive one is in the band. The valence edge is that cell's highest filled level, and a level under it means that the holes would rather be in the band. Two charges' forms may lie at different places, and what is calculated from both then includes the energy of that move. The edges are from a 2×2×2 mesh through Γ. Electrons that spread over more than a quarter of the atoms are the band's, and give no value. Atoms' charges and spins, lengths and harmonic wavenumbers are r²SCAN's, the last with all but the defect's own atoms held. A free energy adds the ideal gases, those atoms' modes and an O₂'s spin states, less the chosen O's three modes for each O of the film that those atoms include or replace, and no other change in the film's vibrations or edges. To see whether the glass itself had relaxed, each of r²SCAN's forms was undone and relaxed, which can miss a gain. A form one hop away wasn't, and may include one. It's the end of a hop that was recorded, and others may end lower. In, Ga and Zn count as bonded to O, F or N within 2.65, 2.35 and 2.5 Å, and to Cl within 0.35 more. Two anions are bonded within 2.1 Å, or 2.3 with Cl. A metal's count of O leaves out an added O₂. Its bond to O is broken or made if it passes that length by 0.15 Å on both sides. Coordinates are in Å from the middle of the defect's anions, or from the O that has most of a lone hole, as are a form's distances to the chosen site and to other forms. The film's change leaves out any atom that is added or taken out, with its bonds.", "film's_making": "The film is modelled by 8 cubic, periodic and stoichiometric cells of 174 atoms, with no surface and no hydrogen of their own. A learned potential cooled each from a melt, at 10 K/ps from 1,900 to 700 K, at no pressure. r²SCAN relaxed the cells to zero pressure, though a cube keeps a shear stress of about 1 GPa, and aged them: it put a vacancy (neutral, and +2) or a proton at each O, or a hydride beside each metal atom, relaxed, undid that and relaxed again, and kept any form that was over 0.04 eV lower with no O–O or metal–metal bond. A wider search can still find lower ones. A sputtered or ALD film isn't made so, and its structure may differ.", "known_errors": "At 30 sites of ten such defects in three compositions, r²SCAN's search was repeated with up to twice the starts and other random shakes. Of their 55 forms, 51 kept their energy within 0.05 eV. The other four differed by 0.3 to 0.5 eV (20 to 35% of r²SCAN's mean gap), two each way, so a search can miss a lower form. The two that fell were among the five traps beside F or Cl, so the level (+1/−1) may well be too high, there by 0.15 eV. In cells four times as large, relaxed again in r²SCAN at the lower cutoff and with no new search, 55 formation energies moved by 0.13 eV, and 39 levels by 0.12 (root mean squares; both about 9% of that gap). Those of charged added O, of two holes and of two trapped electrons moved by up to 0.5. At the same structures, 16 r²SCAN levels differed in VASP by 0.04 eV, and 47 formation energies by 0.08 (root mean squares; 3 and 6% of that gap). From each method's conduction edge, 27 two-electron levels of added O, and of N, F or Cl in an O's place, lay on average 0.60 eV higher in r²SCAN than in the RPA with G₀W₀'s edge, and 0.42 higher in HSE06 (20 and 14% of G₀W₀'s gap). DD-PBE0's and HISS's differed from the RPA's by 2 and 4% of it (root mean squares).", "lab_check": "No energy or level of this defect in an amorphous film was compared with a measurement, so those and their trends with composition are unchecked. In crystals, the enthalpies of making ZnF₂ and GaF₃ from their metals' oxides and F₂, with O₂ given off, were compared with measured ones, at 298 K and with r²SCAN's harmonic modes. HSE06's were 2.5% off (0.05 eV for each F; a root mean square), within our bar of 0.2 eV, r²SCAN's and DD-PBE0's 3%, and HISS's 6%. In crystalline In₂O₃ and ZnO, r²SCAN's search found no form that traps further electrons. That agrees with measured films of In₂O₃ and (Mg,Zn)O, in which F is a shallow donor, though most of their F gives no carrier. HSE06's gap of amorphous InGaZnO₄ is 21% under measured ones, and DD-PBE0's and HISS's are 8 to 9% over.", "cell": {"atoms": "In24 Ga36 Zn12 O102", "side_Å": 13.13, "film's_density_g/cm³": 5.81}, "site": "cell 6, site 72 (InGa2), an O that was chosen at random, apart from its cell's others", "that_O_in_the_perfect_film": {"its_metals_(and_how_many_O_each_has)": "Ga at 1.84 Å (4 O), Ga at 1.85 Å (4 O), In at 2.16 Å (6 O)", "Bader_charge_e": -1.31, "electron's_potential_energy_over_the_mean_at_O_eV": -0.36, "atoms_within_3.5_Å_of_it_xyz": "O 0.00 0.00 0.00; Ga -1.21 -0.96 1.01; Ga -0.35 0.70 -1.68; In 1.91 -0.85 0.55; O 0.31 -1.68 1.94; O -0.97 2.40 -1.35; O 1.14 0.63 -2.74; O -2.26 -2.04 -0.04; O 2.35 -1.32 -1.44; O -1.84 -0.07 -2.48; O -2.48 -0.27 2.17; O 3.26 0.84 0.24; Ga -3.06 -0.83 -1.26"}, "cell's_gap_eV": {"r²SCAN": 1.62, "HSE06": 2.73, "DD-PBE0": 3.75, "HISS": 3.71, "HSE06, relaxed": 2.79}, "calculated_static_permittivity_in_the_correction": 12.9, "charges": [{"charge": "+1", "starting_structures": "26, of which 1 went to another place or bonding", "it_is": "a fluoride ion", "its_anions": [{"atom": "F", "its_metals_(and_how_many_O_each_has)": "Ga at 1.91 Å (3 O), In at 2.30 Å (5 O), Ga at 2.34 Å (4 O)", "Bader_charge_e": -0.79}], "from_the_chosen_site_Å": 0.19, "film's_change": {"furthest_move": "O by 0.76 Å", "move_over_0.5_Å": "1 O and 1 Ga", "bonds_broken": "1 In–O", "bonds_made": "1 Ga–O"}, "atoms_within_3.5_Å_xyz": "F 0.00 0.00 0.00; Ga -0.32 0.86 -1.68; In 2.06 -0.74 0.71; Ga -1.30 -1.36 1.38; O 0.50 -1.47 1.99; O -0.90 2.46 -1.06; O -2.21 -1.96 -0.06; O 2.39 -1.21 -1.29; O 1.23 0.76 -2.61; O -1.79 0.07 -2.39; Ga -2.99 -0.68 -1.16; O -2.46 -0.27 2.30; O 3.31 0.97 0.39", "its_own_atoms'_wavenumbers_cm⁻¹": [434, 221, 170], "formation_energy_eV": {"r²SCAN": -0.28, "HSE06": -0.09, "DD-PBE0": 0.33, "HISS": 0.28, "HSE06, relaxed": -0.06}, "of_which_the_images'_correction_in_r²SCAN_eV": 0.1, "to_add_for_a_free_energy_eV": {"against": "1 bar of F₂ and 0.2 bar of O₂", "100 °C": -0.08}}, {"charge": "−1", "starting_structures": "35, of which 15 shared their charge with a band, or had no bond to hold it", "it_is": "a fluoride ion, with two electrons trapped near it", "its_anions": [{"atom": "F", "its_metals_(and_how_many_O_each_has)": "Zn at 1.98 Å (4 O), In at 2.22 Å (5 O)", "Bader_charge_e": -0.78}], "trapped_electrons": {"of_the_highest_filled_level": "Ga with 3 O has 18% (and gains 0.64 e), Ga with 3 O has 16% (and gains 0.56 e)", "closest_of_those_metals": "Ga–Ga at 2.66 Å, against 3.28 in the perfect film"}, "from_the_chosen_site_Å": 2.95, "film's_change": {"furthest_move": "Ga by 0.31 Å"}, "atoms_within_3.5_Å_xyz": "F 0.00 0.00 0.00; Zn -0.33 -0.65 1.84; In 1.19 1.79 0.57; O -0.42 1.44 1.99; O 0.44 -2.44 1.24; O 1.81 1.63 -1.40; O 2.74 0.42 0.60; Ga -1.85 2.11 0.82; O -3.03 0.88 0.03; Zn 2.18 -2.32 0.19; Ga 3.12 0.35 -1.28; O 2.62 -1.50 -1.54; O -2.10 -0.98 2.59", "its_own_atoms'_wavenumbers_cm⁻¹": [364, 301, 168], "trapped_electrons'_Kohn–Sham_level_from_the_conduction_edge_eV": {"r²SCAN": -1.26, "HSE06": -1.97, "DD-PBE0": -2.9, "HISS": -2.62, "HSE06, relaxed": -1.98}, "formation_energy_eV": {"r²SCAN": 1.19, "HSE06": 1.05, "DD-PBE0": 0.66, "HISS": 0.91, "HSE06, relaxed": 1.02}, "of_which_the_images'_correction_in_r²SCAN_eV": 0.09, "to_add_for_a_free_energy_eV": {"against": "1 bar of F₂ and 0.2 bar of O₂", "100 °C": -0.07}}], "between_the_charges'_forms_in_r²SCAN_Å": {"+1 and −1": 2.9}, "levels_from_the_conduction_edge_eV": {"(+1/−1)": {"r²SCAN": 0.73, "HSE06": 0.57, "DD-PBE0": 0.17, "HISS": 0.31, "HSE06, relaxed": 0.54}}, "stablest_of_these_charges_at_the_conduction_edge,_before_any_hop": {"r²SCAN": "+1", "HSE06": "+1", "DD-PBE0": "+1", "HISS": "+1", "HSE06, relaxed": "+1"}, "those_methods_agree_on_it": true, "formation_energy_of_this_site's_bare_vacancy,_before_any_settling_elsewhere,_by_charge_eV": {"+2": {"r²SCAN": 4.37, "HSE06": 4.56, "DD-PBE0": 5.48, "HISS": 5.63, "HSE06, relaxed": 4.63}, "0": {"r²SCAN": 4.28, "HSE06": 4.13, "DD-PBE0": 4.22, "HISS": 4.62, "HSE06, relaxed": 4.13}}, "energy_of_filling_it_from_½F₂,_with_electrons_at_the_conduction_edge_eV": {"from charge 0 to +1": {"r²SCAN": -4.56, "HSE06": -4.22, "DD-PBE0": -3.89, "HISS": -4.33, "HSE06, relaxed": -4.19}, "from charge +2 to +1": {"r²SCAN": -4.65, "HSE06": -4.65, "DD-PBE0": -5.15, "HISS": -5.35, "HSE06, relaxed": -4.69}}, "if_it_parts_into_that_vacancy_and_a_distant_ion": {"added_ions_compared_in_this_cell": 2, "formation_energy_of_the_lowest_at_−1_eV": {"r²SCAN": -3.47, "HSE06": -3.36, "DD-PBE0": -3.83, "HISS": -3.93, "HSE06, relaxed": -3.39}, "its_sum_with_the_neutral_vacancy's_eV": {"r²SCAN": 0.82, "HSE06": 0.78, "DD-PBE0": 0.39, "HISS": 0.69, "HSE06, relaxed": 0.74}, "that_sum_over_the_searched_form_at_−1_eV": {"r²SCAN": -0.37, "HSE06": -0.27, "DD-PBE0": -0.27, "HISS": -0.22, "HSE06, relaxed": -0.27}, "level_(+1/−1)_with_that_sum,_from_the_conduction_edge_eV": {"r²SCAN": 0.55, "HSE06": 0.43, "DD-PBE0": 0.03, "HISS": 0.2, "HSE06, relaxed": 0.4}}, "notes": ["At charge −1 the ion lies 3.0 Å from its site, so that form may be better seen as an added ion near a neutral vacancy.", "In r²SCAN, HSE06, DD-PBE0, HISS and relaxed HSE06 it's a shallow donor here, unless the ion can leave its site behind, and this form at −1 is at most metastable."], "note_on_the_runs": "A run of rough relaxations has up to four, with the time of all and the steps of the longest.", "run_times": ["rough r²SCAN relaxations of a search, in our DFT code, 28 runs (174 atoms): 66 to 3,386 s each on 4 vCPUs (AMD EPYC, Intel Xeon).", "relaxations with a learned potential, and not DFT (174 atoms): 5 s on one shared H100.", "r²SCAN relaxation and single point, in our DFT code, 3 runs (174 atoms): 164 to 258 s each on 8 vCPUs (AMD EPYC).", "single points in HSE06, DD-PBE0, HISS, with the search for lower states, in our DFT code, 3 runs (174 atoms): 42 to 59 s each on one H100.", "HSE06 relaxation and single point, in our DFT code, 3 runs (174 atoms): 26 to 30 s each on one H100.", "r²SCAN force constants by finite differences, in our DFT code, 3 runs (174 atoms): 220 to 300 s each on 8 vCPUs (AMD EPYC, Intel Xeon).", "the molecule F₂ in each method, with its modes, in our DFT code (2 atoms): 118 s on 8 vCPUs (AMD EPYC).", "the molecule O₂ in each method, in our DFT code (2 atoms): 42 s on one H200.", "single points in r²SCAN, HSE06, DD-PBE0, HISS, with the search for lower states, in our DFT code (174 atoms): 141 s on one H100.", "single points in HSE06, with the search for lower states, in our DFT code (174 atoms): 43 s on one H100."]}